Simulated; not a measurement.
{"material": "Cu(001) on VB(111) (CrB structure)", "family": "metal films on borides", "design": {"metal": "Cu(001)", "substrate": "VB(111)"}, "interface": "Cu(001) on VB(111) (CrB structure)", "metal_structure": "fcc", "model": "A clean film on a clean face, at 0 K. It is strained to a common cell with at least six of its atoms to a layer, and never to a smaller one or a multiple of that, even where the two lattices match, so it usually meets the face at many different sites. The work of adhesion is the work to part them, or twice the metal's surface energy if that is less. The contact angle follows from it by the Young–Dupré equation.", "method": "r²SCAN+rVV10 with PAW at 450 eV, in the DFT code. The learned potential PET-MAD searched for the face's reconstruction and the film's placing, and DFT relaxed the lowest that it found, with the ceramic's lower half held and the film's outer layers rigid. There is no dipole correction. Each material's crystal and surface energy, and an insulator's band edges, were calculated once beforehand, and aren't among this design's timed runs.", "check_against_measurements": {"summary": "The work of adhesion was compared with published wetting, mostly read at second hand (Samsonov 1973, Passerone 2006 and 2007, and others). Nearly all is of liquid drops, whose works were divided by 0.78, the median ratio of the liquids' measured tensions to the calculated surface energies. On 18 pairs, changes were 1.21 J/m² off, against 1.36 for predicting none. All 18 were calculated to wet fully, though 13 were measured at over 90°, perhaps on oxidised faces. Each value is then twice the metal's surface energy, whatever the substrate. With one disputed pair, Cu on TiB₂, the method is no better than predicting no change. The height is unchecked. Those pairs are all on TiB₂, ZrB₂ and HfB₂, so the other borides are unchecked, as are films of Sb, Bi and compounds.", "properties": {"work of adhesion": {"bar": "missed, with an error in a change of 1.21 J/m² where at most 0.45 was allowed, and 55% of signs right where 80% were needed", "least_change_taken_as_resolved": "1.3 J/m²"}}}, "work_of_adhesion_J_per_m2": 3.82, "work_to_part_J_per_m2": 3.82, "work_to_part_before_sides_relax_J_per_m2": 4.16, "work_to_part_by_PET_MAD_J_per_m2": 3.36, "given_back_as_sides_relax_J_per_m2": {"film": 0.26, "ceramic": 0.09}, "contact_angle_degrees": 27, "metal_surface_energy_J_per_m2": 2.02, "ceramic_surface_energy_mean_of_both_faces_J_per_m2": 3.82, "first_layer_above_highest_ceramic_atom_angstrom": 1.61, "first_layer_to_nearest_ceramic_atom": {"Cu–B": {"least_angstrom": 1.98, "mean_angstrom": 2.17, "film_atoms": 8, "film_atoms_near_the_least": 7, "near_means_within_angstrom": 0.35}, "Cu–V": {"least_angstrom": 2.43, "mean_angstrom": 2.54, "film_atoms": 8, "film_atoms_near_the_least": 8, "near_means_within_angstrom": 0.35}}, "in_the_top_angstrom_of_a_cell_of_the_bare_face": "2 B and 2 V", "area_angstrom2": 52.4, "film_principal_strains": [0.0326, 0.0013], "angle_as_laid_between_film_shortest_in_plane_bond_and_face_shortest_repeat_degrees": 37.9, "k_mesh": [5, 3, 1], "crystals": ["VB is indexed in Cmcm, with a = 3.025 Å, b = 7.993 Å, c = 2.954 Å, as DFT relaxed it. It started from the Crystallography Open Database's entry 2107291, which PET-MAD relaxed first."], "structure_relaxed_by_PET_MAD": {"cell_angstrom": [[-3.203, 4.091, 0.0], [-6.415, -8.181, 0.0], [0.0, 0.0, 26.914]], "elements": ["B", "B", "B", "V", "V", "V", "V", "V", "V", "B", "B", "B", "B", "B", "B", "V", "V", "V", "V", "V", "V", "B", "B", "B", "B", "B", "B", "V", "V", "V", "V", "V", "V", "B", "B", "B", "B", "B", "B", "V", "V", "V", "V", "V", "V", "B", "B", "B", "B", "B", "B", "V", "V", "V", "V", "V", "V", "B", "B", "B", "Cu", "Cu", "Cu", "Cu", "Cu", "Cu", "Cu", "Cu", "Cu", "Cu", "Cu", "Cu", "Cu", "Cu", "Cu", "Cu", "Cu", "Cu", "Cu", "Cu", "Cu", "Cu", "Cu", "Cu", "Cu", "Cu", "Cu", "Cu", "Cu", "Cu", "Cu", "Cu"], "positions_angstrom": [[-5.313, -4.562, 5.5], [-3.172, 3.619, 5.5], [-4.243, -0.472, 5.5], [-5.368, -2.404, 5.672], [-6.438, -6.495, 5.672], [-4.297, 1.686, 5.672], [-7.436, -4.029, 6.098], [-2.092, 0.062, 6.098], [-3.163, -4.029, 6.098], [-7.548, -1.814, 6.079], [-2.204, 2.276, 6.079], [-3.275, -1.814, 6.079], [-8.468, -2.63, 7.49], [-3.124, 1.46, 7.49], [-4.195, -2.63, 7.49], [-5.376, -4.514, 7.68], [-3.235, 3.667, 7.68], [-4.306, -0.424, 7.68], [-6.374, -2.068, 8.067], [-7.444, -6.159, 8.067], [-2.1, -2.068, 8.067], [-7.543, -3.944, 8.267], [-2.199, 0.146, 8.267], [-3.27, -3.944, 8.267], [-4.208, -4.767, 9.541], [-8.481, -4.767, 9.541], [-3.137, -0.676, 9.541], [-5.378, -6.646, 9.714], [-3.236, 1.535, 9.714], [-4.307, -2.555, 9.714], [-5.3, -0.106, 10.127], [-6.373, -4.202, 10.132], [-1.026, -0.107, 10.137], [-6.473, -1.992, 10.291], [-7.541, -6.083, 10.306], [-2.193, -1.991, 10.302], [-7.411, -2.81, 11.588], [-2.067, 1.282, 11.609], [-3.135, -2.807, 11.597], [-4.301, -4.69, 11.767], [-8.572, -4.694, 11.787], [-3.224, -0.606, 11.78], [-5.3, -2.248, 12.153], [-6.377, -6.332, 12.204], [-4.231, 1.847, 12.202], [-5.402, -0.032, 12.337], [-6.47, -4.126, 12.356], [-1.13, -0.035, 12.364], [-6.324, -0.866, 13.648], [-7.384, -4.935, 13.724], [-2.041, -0.873, 13.715], [-7.498, -2.727, 13.779], [-2.171, 1.323, 13.829], [-3.213, -2.765, 13.823], [-5.276, -4.38, 14.157], [-3.121, 3.829, 14.156], [-4.241, -0.341, 14.12], [-5.388, -2.199, 14.285], [-6.464, -6.265, 14.426], [-4.257, 1.909, 14.417], [-4.566, 0.869, 16.213], [-6.421, -0.762, 15.796], [-8.465, -2.17, 16.118], [-10.551, -3.37, 16.176], [-5.745, 3.062, 15.868], [-7.854, 1.461, 16.091], [-7.136, -4.391, 15.899], [-9.188, -5.722, 16.179], [-2.725, 0.66, 17.89], [-4.689, -0.903, 17.85], [-6.664, -2.45, 17.782], [-8.729, -3.91, 17.867], [-4.361, 2.767, 17.938], [-6.289, 1.16, 17.89], [-8.276, -0.361, 17.754], [-10.338, -1.788, 17.933], [-4.513, 0.941, 19.634], [-6.517, -0.593, 19.634], [-8.521, -2.127, 19.634], [-10.525, -3.661, 19.634], [-6.114, 2.986, 19.634], [-8.118, 1.452, 19.634], [-6.92, -4.172, 19.634], [-8.924, -5.706, 19.634], [-2.71, 0.685, 21.414], [-4.714, -0.849, 21.414], [-6.718, -2.383, 21.414], [-8.722, -3.917, 21.414], [-4.312, 2.73, 21.414], [-6.316, 1.197, 21.414], [-8.32, -0.337, 21.414], [-10.324, -1.871, 21.414]]}, "structure_relaxed_by_DFT": {"cell_angstrom": [[-3.203, 4.091, 0.0], [-6.415, -8.181, 0.0], [0.0, 0.0, 26.914]], "elements": ["B", "B", "B", "V", "V", "V", "V", "V", "V", "B", "B", "B", "B", "B", "B", "V", "V", "V", "V", "V", "V", "B", "B", "B", "B", "B", "B", "V", "V", "V", "V", "V", "V", "B", "B", "B", "B", "B", "B", "V", "V", "V", "V", "V", "V", "B", "B", "B", "B", "B", "B", "V", "V", "V", "V", "V", "V", "B", "B", "B", "Cu", "Cu", "Cu", "Cu", "Cu", "Cu", "Cu", "Cu", "Cu", "Cu", "Cu", "Cu", "Cu", "Cu", "Cu", "Cu", "Cu", "Cu", "Cu", "Cu", "Cu", "Cu", "Cu", "Cu", "Cu", "Cu", "Cu", "Cu", "Cu", "Cu", "Cu", "Cu"], "positions_angstrom": [[-5.313, -4.562, 5.5], [-3.172, 3.619, 5.5], [-4.243, -0.472, 5.5], [-5.368, -2.404, 5.672], [-6.438, -6.495, 5.672], [-4.297, 1.686, 5.672], [-7.436, -4.029, 6.098], [-2.092, 0.062, 6.098], [-3.163, -4.029, 6.098], [-7.548, -1.814, 6.079], [-2.204, 2.276, 6.079], [-3.275, -1.814, 6.079], [-8.468, -2.63, 7.49], [-3.124, 1.46, 7.49], [-4.195, -2.63, 7.49], [-5.376, -4.514, 7.68], [-3.235, 3.667, 7.68], [-4.306, -0.424, 7.68], [-6.374, -2.068, 8.067], [-7.444, -6.159, 8.067], [-2.1, -2.068, 8.067], [-7.543, -3.944, 8.267], [-2.199, 0.146, 8.267], [-3.27, -3.944, 8.267], [-4.208, -4.767, 9.541], [-8.481, -4.767, 9.541], [-3.137, -0.676, 9.541], [-5.378, -6.646, 9.714], [-3.236, 1.535, 9.714], [-4.307, -2.555, 9.714], [-5.298, -0.098, 10.12], [-6.371, -4.196, 10.122], [-1.024, -0.102, 10.13], [-6.473, -1.986, 10.291], [-7.54, -6.078, 10.304], [-2.194, -1.985, 10.303], [-7.409, -2.809, 11.572], [-2.065, 1.282, 11.592], [-3.133, -2.805, 11.586], [-4.302, -4.685, 11.758], [-8.573, -4.69, 11.771], [-3.227, -0.602, 11.775], [-5.299, -2.236, 12.14], [-6.374, -6.32, 12.185], [-4.229, 1.859, 12.189], [-5.405, -0.026, 12.322], [-6.471, -4.12, 12.336], [-1.13, -0.029, 12.345], [-6.326, -0.856, 13.646], [-7.385, -4.927, 13.711], [-2.039, -0.856, 13.718], [-7.498, -2.721, 13.746], [-2.157, 1.342, 13.783], [-3.214, -2.75, 13.796], [-5.27, -4.361, 14.142], [-3.11, 3.842, 14.132], [-4.233, -0.312, 14.116], [-5.38, -2.186, 14.276], [-6.457, -6.253, 14.414], [-4.247, 1.922, 14.414], [-4.583, 0.886, 16.197], [-6.441, -0.73, 15.794], [-8.477, -2.164, 16.091], [-10.562, -3.399, 16.139], [-5.803, 3.059, 15.88], [-7.895, 1.457, 16.074], [-7.148, -4.375, 15.873], [-9.183, -5.748, 16.137], [-2.728, 0.657, 17.843], [-4.692, -0.898, 17.797], [-6.679, -2.448, 17.738], [-8.735, -3.922, 17.805], [-4.357, 2.773, 17.891], [-6.305, 1.164, 17.838], [-8.284, -0.36, 17.714], [-10.346, -1.798, 17.876], [-4.515, 0.937, 19.557], [-6.519, -0.597, 19.557], [-8.523, -2.131, 19.557], [-10.527, -3.665, 19.557], [-6.116, 2.982, 19.557], [-8.12, 1.448, 19.557], [-6.922, -4.176, 19.557], [-8.926, -5.71, 19.557], [-2.712, 0.681, 21.337], [-4.716, -0.853, 21.337], [-6.72, -2.387, 21.337], [-8.724, -3.921, 21.337], [-4.314, 2.726, 21.337], [-6.318, 1.192, 21.337], [-8.322, -0.342, 21.337], [-10.326, -1.876, 21.337]]}, "run_times": ["search of a film's placings with PET-MAD (92 atoms): 53 s on 16 vCPUs (Intel Xeon).", "r²SCAN+rVV10 relaxation of a slab, 5 runs (32 to 92 atoms): 48 to 271 s each on 16 vCPUs (Intel Xeon)."]}